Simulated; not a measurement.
{"formula": "FeScO3", "space_group": "Pnma", "property": "Bader charges", "method": {"name": "r²SCAN+U (U = 2.5 eV on Fe), with Bader's analysis of the density", "program": "our DFT code", "known_error": "In our tests on over 100 crystals, our DFT code's and VASP's mean charges of an element differed by 0.01 e in the median, and by about 0.3 e at most, in perchlorates, where our DFT code's match a calculation with all the electrons."}, "notes": ["A Bader charge is not an oxidation state: in a salt it's usually smaller, and in an alloy it also counts how the atoms share the space.", "Our own script averages the atoms' charges, and gives any maximum of the density on a bond between two like atoms of a non-metal or metalloid to those atoms.", "The remaining notes are on the crystal's structure and ground state.", "Another structure of this formula, one from the Materials Project in space group P6_3cm, lies 26 meV per atom below the crystal.", "In our tests on oxides, the gap in r²SCAN with a U missed measured ones by 0.5 eV on average, and was about as often too wide as too narrow.", "r²SCAN+U can choose the wrong magnetic order, or give one to a crystal that really has none."], "values": {"mean_charges_e": {"Fe": 1.9, "Sc": 2.1, "O": -1.33}, "mean_basin_volumes_Å3": {"Fe": 7.3, "Sc": 8.5, "O": 11.9}}, "structure": {"cell": {"a": 5.382, "b": 7.591, "c": 5.047}, "sites": [["Fe", "4a", 0, 0, 0], ["Sc", "4c", 0.0694, 0.25, 0.4735], ["O", "4c", 0.4345, 0.25, 0.6452], ["O", "8d", 0.1911, 0.5746, 0.687]], "relaxed_in": "r²SCAN+U (U = 2.5 eV on Fe)", "starting_structure": "a calculated one from the Materials Project"}, "ground_state": {"method": "r²SCAN+U", "program": "our DFT code", "energy_above_hull_meV_per_atom": 49, "magnetic_order": "antiferromagnetic"}, "run_times": {"this_property": ["Our DFT code, r²SCAN+U single point with Bader charges (20 atoms, 200 k-points, spin-polarised): 37 s on 16 vCPUs (AMD EPYC)."]}}